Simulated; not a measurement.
{"formula": "TiNbGaN", "space_group": "P-6m2", "property": "plasma frequency and Fermi velocity", "method": {"name": "r²SCAN", "program": "The DFT code and BoltzTraP2 26.3.1", "known_error": "In our tests on 28 metals, its plasma frequencies missed the measured ones by 13% in the median and were mostly too high, most of all in the magnets Fe and FeSn, at 1.7 and 2.6 times the measured."}, "notes": ["BoltzTraP2 interpolated the bands from 364 irreducible k-points. The sums over the Fermi surface are at 300 K, without spin–orbit coupling. The plasma frequency is Drude's, unscreened. All electrons are taken to have one mean free path λ, which isn't calculated. Correlations that make electrons heavier are left out."], "structure": {"cell": {"a": 3.026, "c": 13.565}, "sites": [["Ti", "2g", 0, 0, 0.3415], ["Nb", "2h", "1/3", "2/3", 0.1631], ["Ga", "1a", 0, 0, 0], ["Ga", "1d", "1/3", "2/3", 0.5], ["N", "2i", "2/3", "1/3", 0.2611]], "relaxed_in": "r²SCAN", "starting_structure": "a calculated one from the Open Quantum Materials Database"}, "values": {"plasma_frequency_eV": 4.25, "rms_fermi_velocity_1e5_m_per_s": 3.95, "resistivity_times_mean_free_path_1e-16_ohm_m2": 11.7, "lowest_plasma_frequency_eV": 2.59, "highest_plasma_frequency_eV": 4.87, "resistivity_times_mean_free_path_along_best_axis_1e-16_ohm_m2": 9.12, "resistivity_times_mean_free_path_along_worst_axis_1e-16_ohm_m2": 26.9}, "ground_state": {"method": "r²SCAN", "program": "dft", "energy_above_hull_meV_per_atom": 110, "magnetic_order": "none"}, "notes_on_the_results": {"notes": ["The plasma frequency is 4.87 eV in the ab plane and 2.59 along c, with a root mean square of 4.25. On their own k-mesh, these sums have 0.59 states per eV and atom at the Fermi level.", "The resistivity times λ is 9.12 × 10⁻¹⁶ Ω m² in the ab plane and 26.9 along c, with a harmonic mean of 11.7."]}, "run_times": {"this_property": ["r²SCAN single point with band energies, 2 runs (8 atoms, 507 k-points): 17 s (bands at 81 k-points) and 24 s (bands at 156 k-points) on 4 vCPUs (AMD EPYC).", "r²SCAN single point with band energies, 3 runs (8 atoms, 507 k-points): from 10 s to 13 s (both of those: bands at 320 k-points) on 16 vCPUs (AMD EPYC), summing to 35 s.", "BoltzTraP2, band interpolation and Boltzmann transport, 3 runs (8 atoms, 6 bands): from 4 s (81 irreducible k-points) to 4 s (364 irreducible k-points) on 4 vCPUs (AMD EPYC), summing to 12 s.", "Together these used 13 vCPU-minutes."]}}